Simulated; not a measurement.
{"formula": "CuMg2InS4", "space_group": "I-42m", "property": "vacancy", "of": {"defect": "Mg vacancy", "ends_as": "Cu on Mg's site beside a vacancy of Cu", "charge": 0}, "method": {"name": "r²SCAN supercell, relaxed in a fixed cell", "program": "dft", "known_error": "In 25 pure metals the vacancy's energy was 0.3 eV from the measured one on average and up to 1.1 eV off, and five vacancies other than O's in compounds with a gap were 0.2 to 1.1 eV too low; no alloy or metallic compound was checked, and of magnetic compounds only two oxides, whose O vacancies were 0.3 and 0.9 eV too high."}, "notes": ["It is in a supercell of 64 atoms that repeats every 11.2 Å.", "In the compound the chemical potential of Mg is at most its element's, and wherever it is lower, the vacancy costs less by as much.", "This functional tends to spread holes that may really be localised, with a distortion and a deep level, and no starting structure was made to localise a single one.", "Only the neutral defect was calculated, though in a crystal with a gap a charged one may cost less.", "The remaining notes are on the crystal's structure and ground state.", "r²SCAN puts Cu's and Ag's filled d levels too high, so such a compound's gap is typically 0.6 to 1.1 eV too narrow, and can close."], "caution": "Some of these results are doubtful; see the notes after them.", "values": {"formation_energy_with_its_atom_put_in_its_element_eV": 4.12, "the_same_with_no_atom_moved_eV": 5.01, "element_as": "hcp Mg (space group P6_3/mmc)", "change_of_net_moment_muB": null}, "structure": {"cell": {"a": 5.609, "c": 11.159}, "sites": [["Cu", "2a", 0, 0, 0], ["Mg", "4d", 0, 0.5, 0.25], ["In", "2b", 0, 0, 0.5], ["S", "8i", 0.2385, 0.2385, 0.1223]], "relaxed_in": "r²SCAN", "starting_structure": "a calculated one, made by putting other elements into a structure from the Materials Project or the Crystallography Open Database and relaxing it with the learned potential PET-OMat"}, "ground_state": {"method": "r²SCAN", "program": "dft", "energy_above_hull_meV_per_atom": 28, "magnetic_order": "none"}, "notes_on_the_results": {"notes": ["Relaxing moves the nearest atoms: 4 S by 0.13 Å inwards on average. One Cu atom moves into the empty site and leaves its own, so the defect is an antisite beside a vacancy of Cu. The distances that shorten by 0.4 Å or more, to under 3.6 Å, are 1 Cu–S from 6.09 to 2.32 Å and 2 Cu–S from 4.69 to 2.33 Å.", "It has no moment. A state with 2.0 μB lies 0.10 eV lower in this cell. It was set aside, since it lies higher once each has its estimated correction for band filling. That estimate is rough for such a vacancy, so its moment is unsure. The crystal's gap in r²SCAN is 1.53 eV, and the vacancy leaves 2.0 holes in the valence band or near it. Electrons or holes crowd the band of so small a cell, and an estimate of that, 0.33 eV, has been taken off the energy. Even so, the vacancy's energy can lie 0.5 eV from a lone one's.", "A learned potential (PET-OMat) gave DFT its first guess, and found no other low minimum by pushing the atoms around this vacancy. Two further starting structures for DFT had a new bond between two of the vacancy's anions. Those gave no clearly lower form. The potential also relaxed nearby atoms of other elements into the empty site. Only its lowest result was a further starting structure for DFT, with one Cu moved in from 4.0 Å away. That led to the lowest form. No run began with a new bond between the anions around the site that the Cu left, which might lower the form with the moved Cu. A form with the site still empty could persist behind a barrier, which wasn't calculated. Such a search can miss a still lower form. Also relaxed: the same site from its first guess, 0.48 eV higher (its largest move is In's 0.12 Å); the same site from a starting structure with bonded anions, 1.75 eV higher (its largest move is S's 1.31 Å and its shortest new contact is S–S at 2.18 Å). Part of that comparison is only on the relaxation's coarser k-points."]}, "run_times": {"this_property": ["The learned potential PET-OMat, relaxations of a supercell with a vacancy (63 atoms, 1 defect position): 23 s on 16 vCPUs (AMD EPYC).", "r²SCAN relaxation in a fixed cell, 5 runs (63 atoms, 9 k-points): from 10 s (4 steps) to 2.3 min (15 steps) on 16 vCPUs, summing to 4.8 min.", "r²SCAN single point, 8 runs (63 atoms): from 9 s (9 k-points) to 91 s (9 k-points, spin-polarised) on 16 vCPUs, summing to 5.7 min.", "r²SCAN single point, 2 runs (8 atoms): 6 s (72 k-points) and 8 s (128 k-points) on 4 vCPUs (Intel Xeon).", "r²SCAN relaxation in a fixed cell, 3 runs (9 k-points, 4 steps): from 60 s (63 atoms) to 1.8 min (64 atoms) on 16 vCPUs (Intel Xeon), summing to 4.5 min.", "r²SCAN single point, 5 runs (63 atoms): from 2.6 min to 16 min (both of those: 9 k-points, spin-polarised) on 4 vCPUs (Intel Xeon), summing to 36 min.", "Together these used 6.5 vCPU-hours.", "Its runs, timed or not, include those on the perfect crystal, but not any shared ones behind its element's energy.", "Besides those, the learned potential PET-OMat, relaxations with an atom of another element moved into the empty site: 3 min on 16 vCPUs (Intel Xeon), for 64 vacancies at once."]}}